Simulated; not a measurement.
{"material": "amorphous SiO₂/largely crystalline HfO₂ with an oxide layer of 75% W and 25% Pb", "family": "dipole layers between amorphous silica and largely crystalline hafnia", "design": {"dopant": "Pb", "codopant": "W", "share": 75}, "added_cations_1e14_per_cm2": {"Pb": 1.81, "W": 5.44}, "method": "Learned potentials made this structure. NEP89 quenched the two films, and PET-MAD relaxed them, and then, with every mass set to 25 u, melted the middle of the stack at 5000 K, held it at 3200 K for 4.5 ps, cooled it to 1400 K in 9 ps and then to 100 K, and relaxed it. r²SCAN at 500 eV (PAW, Γ point, dipole correction) then relaxed it for up to 12 steps, towards 0.12 eV/Å. Atoms tagged 0 stayed where the potentials put them, and those tagged 2 moved as one body. The undoped stacks' and crystalline oxides' values were calculated beforehand in the DFT code, with the same PAW files. A threshold shift is the vacuum step of a blank, which is the same stack with a layer of HfO₂, less this stack's.", "check_against_measurements": "This method missed its check: for six elements, differences between mean shifts were 0.32 V off, where 0.25 was allowed and predicting no change gives 0.44. That supports a large change's direction, and not its size. The other quantities are unchecked. No measured shift was compared for Pb. No measured shift was compared for W.", "limits": "There is no silicon channel, gate metal or fixed charge, and the layer was put at the interface by hand. The potentials have no explicit long-range electrostatics. PET-MAD's energies favour large dipoles more than r²SCAN's do, so it probably exaggerates differences between layers. The slab's free faces can set its gap. The melt's height is fixed by an assumed volume for each oxide, which the added thickness mostly repeats.", "note": "This is one small glass. Its step scatters from glass to glass by 0.6 to 1.2 V, depending on the layer, so only the mean of many is a prediction. A state's shares are as the DFT code divides it among the atoms, and another division would give other shares.", "zero_of_the_shifts": "The blank only adds HfO₂ to HfO₂, which should shift nothing, yet its vacuum step lies 0.26 ± 0.05 V from that of the stack with no layer, for an unknown cause. So the zero of these shifts is unsure by about that much, and those from the blank were mostly more negative than the measured ones.", "threshold_shift_of_all_cells_V": {"mean": -0.523, "standard_error": 0.065, "cells": 128, "mean_from_the_stack_with_no_layer": -0.258}, "r2SCAN": {"vacuum_step_hafnia_less_silica_eV": -0.835, "slab_gap_eV": 2.775, "highest_filled_state_shares": {"O": 0.96, "Si": 0.0, "Hf": 0.03, "W": 0.01, "Pb": 0.0}, "lowest_empty_state_shares": {"O": 0.41, "Si": 0.0, "Hf": 0.03, "W": 0.55, "Pb": 0.0}, "threshold_shift_V": -0.987, "largest_force_left_eV_per_angstrom": 0.321, "dopants": {"Pb": {"effective_coordination_number": 3.95, "oxygen_bond_angstrom": 2.36, "share_of_its_oxygens_on_Si": 0.33, "share_of_its_oxygens_on_Hf": 0.0}, "W": {"effective_coordination_number": 4.6, "oxygen_bond_angstrom": 1.839, "share_of_its_oxygens_on_Si": 0.0, "share_of_its_oxygens_on_Hf": 0.65}}, "Si_O_Si_bridges": 48, "oxygens_on_one_Si": 1, "O_O_bonds": 0}, "structure_from_the_learned_potentials": {"cell_angstrom": [10.5, 10.5, 30.0], "elements": "O O Si O O O O O O Si Si Si Si O O Si O Si O O O Si Si O O Si O O Si O O O O Si O Si Si O O Si O O O O O O O O Si O O O Si O O O O Si Si Si Si O Si Si O O O O O Si O O Hf O O Hf O Hf Hf O O O Hf Hf O O Hf O Hf O Hf O O O Hf O Hf O O O O O Hf O O O O O O O O O O O O O O O O Hf O O Hf Hf O O O Hf O O Hf Hf O O O Hf O O Hf Hf O Hf Hf Hf O O O O W O O O Pb W O O O O W O O W O O Pb O W O O O O W", "tags": "1100100101001000111011101110101010011110011010010110010101100001001110102121212121212111222222121111122122221112111121111112112222112222122121221111111111111111111111111111", "positions_angstrom": [[10.014, 2.458, 12.484], [4.391, 8.71, 9.629], [0.344, 5.976, 5.983], [9.718, 9.804, 5.171], [2.883, 2.514, 8.673], [4.152, 6.838, 7.67], [7.251, 0.693, 5.056], [4.359, 10.36, 15.503], [0.529, 8.757, 7.29], [7.148, 10.352, 11.125], [0.458, 9.596, 8.662], [3.5, 6.407, 6.243], [4.787, 5.586, 11.127], [6.832, 5.11, 6.533], [0.654, 3.058, 7.714], [5.507, 4.121, 6.401], [6.952, 10.334, 9.525], [9.389, 8.3, 10.947], [7.904, 5.54, 8.926], [6.113, 8.684, 7.675], [0.779, 2.356, 10.24], [4.158, 3.435, 9.181], [7.935, 5.446, 10.533], [4.323, 5.068, 5.786], [0.339, 8.382, 11.745], [1.546, 9.444, 11.364], [4.144, 4.651, 12.297], [5.189, 3.599, 7.909], [1.303, 2.067, 8.753], [5.562, 2.706, 5.529], [6.401, 5.512, 11.035], [8.28, 10.356, 7.259], [7.753, 1.355, 11.388], [6.818, 10.139, 7.942], [4.544, 0.043, 5.139], [0.928, 1.983, 11.803], [3.934, 3.03, 12.117], [5.7, 9.682, 11.691], [9.668, 8.96, 9.472], [5.759, 1.071, 5.693], [3.595, 9.379, 7.29], [4.532, 7.117, 11.589], [4.506, 2.655, 10.605], [9.48, 6.137, 6.912], [2.303, 2.752, 12.29], [8.721, 3.647, 7.263], [3.735, 7.748, 5.281], [1.667, 9.392, 9.741], [0.486, 8.895, 5.656], [8.516, 4.022, 11.078], [8.846, 6.75, 10.999], [1.92, 6.02, 6.46], [4.563, 8.34, 8.094], [7.438, 3.106, 13.301], [1.916, 9.595, 5.211], [4.055, 4.996, 9.764], [0.292, 7.362, 5.086], [4.459, 8.697, 11.226], [6.25, 2.194, 14.055], [8.717, 0.44, 5.787], [3.476, 9.358, 5.661], [0.119, 4.393, 5.504], [10.071, 3.192, 6.498], [8.412, 2.704, 12.07], [9.642, 1.796, 5.786], [0.574, 0.648, 8.286], [3.054, 9.174, 11.903], [1.084, 0.383, 11.935], [4.819, 2.301, 13.217], [8.234, 5.179, 7.4], [8.254, 9.252, 11.625], [5.866, 0.78, 7.289], [6.62, 5.827, 23.418], [8.36, 6.738, 20.221], [4.871, 6.941, 23.127], [6.438, 6.856, 19.386], [6.618, 4.454, 24.89], [4.903, 4.326, 20.716], [1.372, 3.164, 24.518], [6.479, 5.574, 21.313], [3.122, 4.455, 24.889], [6.581, 8.324, 20.937], [8.371, 8.414, 24.514], [3.057, 1.601, 19.587], [1.373, 9.669, 22.931], [6.488, 2.995, 21.029], [8.212, 4.475, 20.614], [7.331, 7.898, 17.911], [3.12, 5.827, 23.415], [3.12, 9.704, 24.89], [10.121, 0.581, 23.414], [10.121, 4.457, 24.89], [3.121, 2.014, 24.944], [6.621, 7.264, 24.943], [1.346, 9.44, 20.774], [1.372, 4.418, 22.934], [6.245, 3.631, 17.325], [10.178, 5.231, 21.274], [4.226, 7.297, 14.725], [5.304, 5.358, 16.565], [5.042, 2.92, 19.028], [8.369, 4.419, 22.935], [8.371, 3.163, 24.517], [9.494, 8.637, 19.066], [10.121, 2.015, 24.942], [3.12, 7.263, 24.94], [4.871, 1.692, 23.127], [10.121, 7.266, 24.942], [1.136, 2.669, 19.824], [1.487, 0.271, 19.258], [9.509, 4.805, 18.937], [8.369, 9.668, 22.93], [1.406, 8.067, 18.886], [10.054, 0.173, 21.089], [6.55, 0.424, 21.324], [3.101, 0.341, 21.248], [8.37, 6.943, 23.126], [3.191, 5.626, 21.299], [10.409, 8.025, 21.245], [4.876, 9.455, 20.799], [3.06, 8.328, 21.005], [7.107, 1.925, 18.07], [10.162, 1.389, 19.28], [6.62, 0.578, 23.417], [4.787, 8.18, 19.182], [4.96, 0.532, 19.459], [10.12, 9.707, 24.883], [1.372, 8.414, 24.514], [4.87, 9.665, 22.933], [1.372, 1.695, 23.127], [8.54, 8.946, 20.888], [1.554, 4.293, 20.889], [4.872, 4.416, 22.932], [6.622, 2.014, 24.943], [6.621, 9.705, 24.889], [4.871, 8.411, 24.516], [8.593, 2.428, 20.09], [8.37, 1.694, 23.126], [3.12, 0.578, 23.418], [10.286, 6.706, 19.572], [1.37, 6.944, 23.125], [3.126, 6.951, 19.51], [10.12, 5.829, 23.418], [4.872, 3.163, 24.516], [8.112, 4.199, 16.614], [1.563, 5.57, 19.395], [7.712, 10.339, 19.327], [2.037, 1.325, 14.836], [2.839, 0.507, 16.106], [9.766, 8.653, 16.46], [6.767, 0.698, 13.893], [2.873, 6.899, 17.256], [6.202, 9.264, 14.582], [8.346, 9.519, 17.676], [3.078, 1.648, 17.49], [4.657, 5.667, 19.221], [1.256, 7.269, 15.201], [3.288, 3.092, 20.946], [9.803, 4.384, 17.097], [7.244, 10.08, 16.434], [5.96, 2.772, 15.544], [3.821, 6.103, 15.899], [6.973, 4.8, 18.953], [9.596, 0.392, 17.65], [1.164, 5.34, 13.74], [0.066, 4.642, 15.482], [0.871, 7.912, 16.785], [10.493, 6.362, 17.419], [1.838, 9.542, 16.626], [10.394, 2.792, 17.525], [2.882, 4.832, 15.091], [6.563, 1.607, 19.774]]}, "structure_after_r2SCAN": {"cell_angstrom": [10.5, 10.5, 30.0], "elements": "O O Si O O O O O O Si Si Si Si O O Si O Si O O O Si Si O O Si O O Si O O O O Si O Si Si O O Si O O O O O O O O Si O O O Si O O O O Si Si Si Si O Si Si O O O O O Si O O Hf O O Hf O Hf Hf O O O Hf Hf O O Hf O Hf O Hf O O O Hf O Hf O O O O O Hf O O O O O O O O O O O O O O O O Hf O O Hf Hf O O O Hf O O Hf Hf O O O Hf O O Hf Hf O Hf Hf Hf O O O O W O O O Pb W O O O O W O O W O O Pb O W O O O O W", "tags": "1100100101001000111011101110101010011110011010010110010101100001001110102121212121212111222222121111122122221112111121111112112222112222122121221111111111111111111111111111", "positions_angstrom": [[10.194, 2.469, 12.424], [4.299, 8.607, 9.619], [0.344, 5.976, 5.983], [9.718, 9.804, 5.171], [2.924, 2.438, 8.556], [4.152, 6.838, 7.67], [7.251, 0.693, 5.056], [4.872, 9.781, 15.009], [0.529, 8.757, 7.29], [7.197, 10.404, 11.247], [0.458, 9.596, 8.662], [3.5, 6.407, 6.243], [4.835, 5.441, 11.086], [6.832, 5.11, 6.533], [0.654, 3.058, 7.714], [5.507, 4.121, 6.401], [6.89, 10.311, 9.569], [9.406, 8.282, 10.916], [7.901, 5.558, 8.906], [6.113, 8.684, 7.675], [0.944, 2.34, 10.22], [4.166, 3.336, 9.136], [7.988, 5.435, 10.502], [4.323, 5.068, 5.786], [0.357, 8.3, 11.701], [1.57, 9.342, 11.332], [4.317, 4.429, 12.253], [5.189, 3.599, 7.909], [1.342, 2.042, 8.702], [5.562, 2.706, 5.529], [6.448, 5.407, 11.001], [8.28, 10.356, 7.259], [8.112, 1.365, 11.035], [6.818, 10.139, 7.942], [4.544, 0.043, 5.139], [1.056, 1.883, 11.755], [4.081, 2.825, 12.034], [5.732, 9.374, 11.628], [9.673, 8.951, 9.449], [5.759, 1.071, 5.693], [3.595, 9.379, 7.29], [4.469, 6.932, 11.547], [4.564, 2.487, 10.498], [9.48, 6.137, 6.912], [2.462, 2.573, 12.286], [8.721, 3.647, 7.263], [3.735, 7.748, 5.281], [1.68, 9.359, 9.711], [0.486, 8.895, 5.656], [8.692, 4.063, 11.003], [8.843, 6.747, 10.974], [1.92, 6.02, 6.46], [4.563, 8.34, 8.094], [7.585, 2.899, 13.082], [1.916, 9.595, 5.211], [4.025, 4.864, 9.771], [0.292, 7.362, 5.086], [4.442, 8.523, 11.199], [6.508, 1.797, 13.655], [8.717, 0.44, 5.787], [3.476, 9.358, 5.661], [0.119, 4.393, 5.504], [10.071, 3.192, 6.498], [8.634, 2.659, 11.856], [9.642, 1.796, 5.786], [0.574, 0.648, 8.286], [3.044, 9.01, 11.899], [1.122, 0.292, 11.888], [4.995, 2.032, 13.065], [8.234, 5.179, 7.4], [8.312, 9.225, 11.621], [5.866, 0.78, 7.289], [7.202, 4.976, 23.069], [8.926, 5.946, 19.852], [5.453, 6.09, 22.778], [7.018, 6.053, 19.028], [7.2, 3.603, 24.541], [5.489, 3.502, 20.386], [1.954, 2.312, 24.169], [7.07, 4.736, 20.961], [3.704, 3.604, 24.54], [7.152, 7.492, 20.591], [8.953, 7.563, 24.165], [3.621, 0.808, 19.251], [1.955, 8.818, 22.582], [7.084, 2.15, 20.672], [8.811, 3.652, 20.262], [7.867, 7.134, 17.525], [3.702, 4.976, 23.066], [3.702, 8.853, 24.541], [10.703, -0.27, 23.065], [10.703, 3.606, 24.542], [3.703, 1.162, 24.596], [7.203, 6.412, 24.594], [1.927, 8.639, 20.428], [1.954, 3.567, 22.585], [6.834, 2.826, 17.009], [10.75, 4.41, 20.914], [5.037, 6.664, 14.536], [5.834, 4.494, 16.24], [5.626, 2.097, 18.698], [8.951, 3.568, 22.586], [8.953, 2.312, 24.169], [10.052, 7.845, 18.669], [10.703, 1.164, 24.593], [3.702, 6.412, 24.592], [5.453, 0.841, 22.778], [10.703, 6.415, 24.593], [1.726, 1.893, 19.448], [2.064, -0.514, 18.92], [10.081, 4.042, 18.547], [8.951, 8.817, 22.581], [1.986, 7.31, 18.54], [10.617, -0.637, 20.72], [7.148, -0.419, 20.967], [3.684, -0.477, 20.899], [8.952, 6.092, 22.777], [3.774, 4.797, 20.95], [10.982, 7.226, 20.87], [5.451, 8.626, 20.454], [3.633, 7.511, 20.663], [7.722, 1.139, 17.749], [10.747, 0.607, 18.934], [7.202, -0.273, 23.068], [5.367, 7.376, 18.839], [5.525, -0.292, 19.099], [10.702, 8.856, 24.535], [1.954, 7.563, 24.165], [5.452, 8.814, 22.584], [1.954, 0.844, 22.778], [9.101, 8.152, 20.515], [2.13, 3.496, 20.538], [5.454, 3.565, 22.583], [7.204, 1.162, 24.594], [7.203, 8.854, 24.54], [5.453, 7.56, 24.167], [9.229, 1.662, 19.758], [8.952, 0.843, 22.777], [3.702, -0.273, 23.069], [10.845, 5.92, 19.21], [1.952, 6.092, 22.776], [3.714, 6.136, 19.177], [10.702, 4.978, 23.069], [5.454, 2.311, 24.167], [8.681, 3.385, 16.244], [2.133, 4.795, 19.056], [8.203, 9.502, 18.932], [2.433, 0.66, 14.585], [3.365, -0.163, 15.752], [10.348, 7.917, 16.085], [6.968, 0.37, 12.983], [3.513, 6.159, 16.975], [6.648, 8.711, 14.024], [8.885, 8.732, 17.267], [3.666, 0.936, 17.154], [5.243, 4.852, 18.894], [1.962, 6.679, 14.945], [3.862, 2.28, 20.605], [10.379, 3.603, 16.727], [7.904, 9.307, 15.923], [6.447, 1.889, 15.251], [4.445, 5.422, 15.591], [7.559, 3.988, 18.599], [10.115, -0.38, 17.334], [1.608, 4.908, 13.432], [0.639, 3.934, 15.13], [1.444, 7.226, 16.53], [11.102, 5.623, 17.052], [2.44, 8.869, 16.362], [10.98, 2.014, 17.138], [3.391, 4.294, 14.737], [7.108, 0.768, 19.418]]}, "run_times": ["melt and quench of 2 cells with the learned potential PET-MAD, 64 runs (172 atoms): 2,232 to 5,396 s each on 4 vCPUs (AMD EPYC, Intel Xeon).", "r²SCAN relaxation, 128 runs (172 atoms): 120 to 1,000 s each on 16 vCPUs (AMD EPYC, Intel Xeon).", "HSE06 single point, 4 runs (172 atoms): 479 to 562 s each on 16 vCPUs (AMD EPYC)."]}